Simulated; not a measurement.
{"formula": "Cr2(SO4)3", "space_group": "R-3", "property": "relaxed structure and ground state", "method": {"name": "vdW-DF3-opt2", "program": "VASP 6.6.1", "in_general": "The crystal is relaxed with density functional theory in VASP, a plane-wave PAW code, using vdW-DF3-opt2, a nonlocal van der Waals functional, with spin. DFT starts from a learned potential's guess (PET-MAD or PET-OMat) where that lies near the starting structure, and from the starting structure too where the guess goes far. A few collinear magnetic orders are tried wherever a moment survives, and the relaxation keeps the starting symmetry unless such an order lowers it. All this is at 0 K, for perfectly ordered crystals, without zero-point energy, spin–orbit coupling or a Hubbard U. VASP gives the energies, forces and stresses, and our own optimiser moves the atoms and the cell, with the stress corrected for the finite cutoff.", "caveats": ["This functional's exchange is a GGA's, which makes a magnetic insulator's gap far too narrow, or closes it. In our test rev-vdW-DF2 gave NiCl₂ 1.0 eV, where HSE06 gave 4.2."]}, "notes": ["This functional's exchange is a GGA's, which makes a magnetic insulator's gap far too narrow, or closes it. In our test rev-vdW-DF2 gave NiCl₂ 1.0 eV, where HSE06 gave 4.2."], "values": {"volume_Å3_per_atom": 12.32, "density_g_per_cm3": 3.11, "formation_energy_eV_per_atom": -1.588, "band_gap_eV": 1.86, "least_direct_gap_eV": 1.89, "magnetic_order": "antiferromagnetic", "net_spin_moment_μB_per_formula_unit": 0.0, "largest_atomic_spin_moment_μB": 2.36}, "structure": {"cell": {"a": 8.11, "c": 22.066}, "sites": [["Cr", "6c", 0, 0, 0.1434], ["Cr", "6c", 0, 0, 0.3483], ["S", "18f", 0.0021, 0.2909, 0.7493], ["O", "18f", 0.0069, 0.8002, 0.1917], ["O", "18f", 0.0428, 0.2091, 0.0882], ["O", "18f", 0.0906, 0.2283, 0.7017], ["O", "18f", 0.0919, 0.2302, 0.3999]], "relaxed_in": "vdW-DF3-opt2", "starting_structure": "a measured one from the Crystallography Open Database", "before_relaxation": {"space_group": "R-3", "cell": {"a": 8.124, "c": 21.944}, "sites": [["Cr", "6c", 0, 0, 0.1439], ["Cr", "6c", 0, 0, 0.3492], ["S", "18f", 0.0023, 0.2908, 0.7493], ["O", "18f", 0.0073, 0.8036, 0.1927], ["O", "18f", 0.0349, 0.2049, 0.0891], ["O", "18f", 0.0824, 0.2252, 0.7009], ["O", "18f", 0.0849, 0.2271, 0.4008]]}}, "measured": ["Measured at an unlisted temperature: a = 8.124 Å and c = 21.944 Å (Zeitschrift für Kristallographie 204, 57, 1993; COD 9011500). The relaxed volume is 0.2% larger. In the measured cell, the relaxed fractional coordinates put every atom within 0.07 Å of its measured place."], "notes_on_the_results": {"notes": ["Relaxed Cr₂(SO₄)₃: space group R-3, 34 atoms in the primitive cell, 12.32 Å³ per atom, 3.11 g/cm³", "Neighbours: Cr1 and Cr2 have 6 O at 1.96 to 1.99 Å [CrO₆ octahedron, angles 83 to 98°]. S has 4 O (3 at 1.48 and 1 at 1.50 Å). O1, O2, O3 and O4 have 1 S at 1.48 to 1.50 Å and 1 Cr at 1.96 to 1.99 Å (S–O–Cr 133 to 151°).", "Formation energy: −1.588 eV per atom, from antiferromagnetic bcc Cr (space group Im-3m), orthorhombic S₈ (space group Fddd) and O₂ molecules.", "Magnetism: antiferromagnetic, with no net moment. Spins are opposed in all of the Cr1–Cr2 pairs at 4.52 Å and in all of the Cr2–Cr2 pairs at 4.73 Å. The spins form alternating (012) layers, 2.4 to 3.5 Å apart. The moments within atomic spheres, whose radii are about 0.4 of each atom's shortest bond and so grow with it, are Cr1 ±2.35, Cr2 ±2.36 μB.", "This is the lowest state found from 14 collinear starts. On the structure relaxed from parallel spins, rougher runs with fewer k-points give the states these energies in meV per Cr, by the share of pairs that are opposed: this order (all of Cr1–Cr2 at 4.52 Å, all of Cr2–Cr2 at 4.73 Å and all of Cr1–Cr1 at 4.79 Å), −5.5; all of Cr1–Cr2 at 4.52 Å, 2/3 of Cr2–Cr2 at 4.73 Å and 2/3 of Cr1–Cr1 at 4.79 Å, −3.7; all of Cr1–Cr2 at 4.52 Å, 2/3 of Cr2–Cr2 at 4.73 Å and 1/3 of Cr1–Cr1 at 4.79 Å, −2.7; parallel, 0. With the full k-points, and relaxed only where that promised a gain, this state lies 5.4 meV per Cr below parallel spins. Relaxing this order promised next to no gain, so its structure is the one to which the parallel start relaxed. The list leaves out further states, from −1.6 up.", "Band gap (vdW-DF3-opt2): 1.86 eV, indirect, from the zone-boundary point k = (0.5, 0, 0.5) to the zone-boundary point k = (0, 0.5, 1). The least direct gap is 1.89 eV, at a point near k = (0, 0.4, 0.6). Here k is in the reciprocal axes of the conventional cell."]}, "run_times": {"this_calculation": ["The learned potential PET-OMat, first guess at the structure, which DFT may not use (34 atoms): 10 s on 4 vCPUs (AMD EPYC).", "VASP, vdW-DF3-opt2 single point, 18 runs: from 68 s (34 atoms, 16 k-points, light settings) to 15 min (68 atoms, 16 k-points, spin-polarised, light settings) on 32 vCPUs, summing to 1.7 h.", "The learned potential PET-OMat, finite-difference Hessian to precondition DFT's relaxation (34 atoms): 10 s on 4 vCPUs (AMD EPYC).", "VASP, vdW-DF3-opt2 relaxation (34 atoms, 16 k-points, spin-polarised, 5 steps): 10 min on 32 vCPUs (AMD EPYC).", "VASP, vdW-DF3-opt2 single point with band energies (34 atoms, 4×4×4 k-mesh, bands at 88 k-points, spin-polarised): 20 min on 32 vCPUs (AMD EPYC).", "Together these used 69 vCPU-hours."]}}